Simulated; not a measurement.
{"material": "amorphous Sn₅₃Zn₂₂Si₁₅In₁₀ oxide", "nominal_atomic_percent": {"In": 3.66, "O": 63.37, "Si": 5.49, "Sn": 19.41, "Zn": 8.06}, "how_its_cells_were_made": "The learned potential PET-MAD-S 1.6 cooled 6 melts of about 100 atoms (starting temperature 3400 to 3800 K) at 74 to 84 K/ps, with its pressure corrected to DFT's, to 45% of their starting temperature, and then to 300 K in a few ps. VASP, in r²SCAN+rVV10 without spin, then relaxed each glass's atoms and volume at 0 K. Springs kept the hot anions from pairing. So fast a quench leaves more disorder than a real glass has, and the composition may really crystallise or unmix.", "cell": "Number 2 of 6. One cell's values scatter about the glass's.", "atoms_in_the_cell": {"In": 4, "O": 64, "Si": 6, "Sn": 19, "Zn": 8}, "structure": {"method": "A learned potential's quench, last relaxed in r²SCAN+rVV10 by our DFT code.", "cubic_cell_side_angstrom": 10.969, "positions_angstrom": {"In": [[6.16, 3.79, 5.16], [5.08, 7.63, 2.83], [2.82, 0.4, 8.78], [8.44, 1.37, 5.95]], "O": [[9.12, 9.9, 8.02], [10.82, 1.08, 5.92], [3.04, 2.13, 5.16], [9.43, 2.17, 4.1], [10.06, 4.83, 7.04], [1.88, 10.82, 4.31], [1.07, 2.73, 7.84], [1.93, 6.38, 6.46], [8.07, 3.44, 6.21], [3.8, 7.34, 4.49], [5.06, 5.96, 1.49], [5.73, 5.06, 6.77], [9.52, 3.83, 9.96], [9.22, 2.78, 1.37], [6.37, 3.01, 1.39], [3.58, 7.6, 10.16], [5.06, 9.34, 0.3], [4.61, 7.38, 7.28], [9.9, 5.37, 3.63], [6.66, 3.02, 8.71], [10.42, 10.3, 10.58], [0.8, 7.64, 0.73], [3.38, 0.06, 6.65], [6.2, 8.14, 9.29], [6.99, 0.39, 7.19], [10.72, 4.98, 0.91], [1.22, 2.38, 2.89], [8.29, 10.42, 5.02], [10.68, 7.77, 6.72], [2.14, 8.88, 6.0], [4.34, 3.4, 10.89], [6.62, 1.8, 4.5], [0.71, 7.7, 3.72], [8.04, 5.59, 8.71], [0.63, 5.67, 8.84], [7.52, 0.49, 2.47], [6.74, 6.87, 3.82], [8.09, 5.19, 0.95], [4.15, 4.53, 4.67], [7.89, 7.49, 7.06], [4.38, 10.94, 4.17], [9.47, 7.36, 2.04], [7.45, 4.21, 3.58], [4.82, 0.84, 1.24], [5.95, 9.3, 5.7], [3.26, 4.56, 7.57], [5.45, 5.4, 9.56], [0.8, 0.25, 8.26], [1.11, 2.3, 10.62], [7.04, 0.58, 10.34], [4.29, 1.83, 8.66], [0.98, 4.08, 5.22], [4.29, 9.85, 8.79], [1.57, 8.34, 8.42], [3.84, 3.18, 2.3], [9.51, 1.86, 7.93], [6.17, 9.39, 2.67], [10.88, 10.92, 2.26], [2.29, 5.23, 10.65], [2.09, 5.23, 2.65], [8.05, 9.23, 0.27], [2.26, 10.79, 10.83], [3.29, 8.78, 2.33], [10.09, 7.74, 9.6]], "Si": [[9.35, 4.17, 0.57], [4.74, 8.67, 9.82], [3.21, 0.55, 5.13], [1.31, 7.84, 6.86], [4.87, 2.44, 1.21], [0.1, 1.49, 7.49]], "Sn": [[0.31, 6.3, 2.41], [3.95, 6.0, 6.03], [3.45, 4.9, 1.19], [6.6, 10.45, 0.98], [2.32, 8.73, 4.02], [8.5, 3.65, 8.21], [0.2, 1.06, 3.9], [6.37, 10.68, 4.19], [7.84, 2.41, 2.75], [9.61, 6.66, 7.98], [2.46, 3.55, 3.92], [9.86, 8.52, 0.48], [1.21, 4.56, 7.15], [7.67, 9.48, 6.73], [0.62, 0.72, 0.57], [8.15, 6.01, 2.89], [6.32, 6.57, 8.1], [1.7, 7.04, 9.99], [4.72, 3.74, 8.75]], "Zn": [[9.86, 4.07, 5.05], [3.52, 10.26, 1.17], [6.31, 4.94, 0.28], [10.88, 9.52, 8.67], [0.7, 4.07, 10.23], [8.47, 10.55, 9.67], [6.09, 1.06, 8.73], [4.34, 9.32, 6.83]]}}, "density": {"method": "The volume that VASP's r²SCAN+rVV10 gave after the learned potential's quench.", "known_error": "It was 4% from the measured density (root mean square) in 45 oxide glasses and dense films.", "g_per_cm3": 5.57}, "thermal_conductivity": {"method": "Calculated by the harmonic theory of Allen and Feldman, in r²SCAN+rVV10 without spin, by our plane-wave PAW DFT code. That relaxed the cell's atoms again at its volume, to 0.003 eV/Å, and found its force constants by perturbation theory, at 500 eV and Γ. They were interpolated to 4×4×4 wavevectors, with the long-ranged forces of the Born charges. A mode's diffusivity sums its couplings to the others by the heat flux, and we gave that sum's delta function a Gaussian's standard deviation of 1.1 meV, which is four spacings of the lower half of the modes. The modes have Bose–Einstein statistics, and the structure is frozen at every temperature. Anharmonicity, the long free paths of sound waves, any electrons' heat and a film's interfaces are left out.", "known_error": "It usually reads low, and it failed its check on films. For about 55 bulk oxide glasses at room temperature, it gave a median 0.8 of the measured value, and 0.65 to 1.1 for eight in ten. About a quarter of those were measured as diffusivities, which we multiplied by our own heat capacities. For 19 oxide and nitride films the median was 0.8 too, but that range was 0.5 to 1.6, and it predicted the changes between one laboratory's films no better than assuming none. In–Zn and In–Ga–Zn oxides read 0.45 to 0.75, and no oxide of Hf or Zr could be checked. Other temperatures are nearly unchecked, and the cold values can be much lower still, as Si₃N₄'s was at 100 K.", "at_300_k_w_per_m_k": 0.691, "along_x_y_and_z_at_300_k_w_per_m_k": [0.711, 0.708, 0.654], "by_temperature_w_per_m_k": {"100 K": 0.41, "150 K": 0.529, "200 K": 0.605, "250 K": 0.656, "300 K": 0.691, "400 K": 0.735, "500 K": 0.759, "600 K": 0.774}}, "dielectric_response": {"method": "Perturbation theory in r²SCAN+rVV10 by our DFT code, on a shifted 2×2×2 mesh, with the ions' part from the harmonic modes at Γ. One soft mode can dominate that part in a cell.", "known_error": "These weren't themselves checked against measurements. In 356 oxide cells both constants were a median 2% above those of a method in VASP, whose static constant erred by about 25% against measured oxides. That one was 1.6 to 1.8 times too high for five of nine films with much La or Zr, and only 0.4 to 0.6 of the four highest measured constants, those of Nb₂O₅, SrTa₂O₆, LaLuO₃ and a bismuth borate.", "electronic_dielectric_constant": 3.74, "static_dielectric_constant": 11.5, "mean_born_charges_e": {"In": 3.29, "O": -1.96, "Si": 3.29, "Sn": 3.94, "Zn": 2.2}}, "run_times": ["r²SCAN+rVV10 relaxation, perturbation theory with a field and Allen–Feldman sums in our DFT code (101 atoms): 653 s on 16 vCPUs (AMD EPYC)."]}